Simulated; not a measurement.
{"reaction": "Si(NMe2)4 → Si(NMe2)3 + NMe2", "what": "Loss of NMe2 from tetrakis(dimethylamino)silane as a radical, in the gas", "ligands": {"NMe2": "dimethylamido"}, "about": "Each species is calculated as one uncharged molecule in vacuum, in its lowest form found, whatever its form in a real solid, liquid or vapour. Molecules are chosen to fill series, and some have never been made.", "series": ["Loss of NMe2 from M(NMe2)4 as a radical, in the gas", "Loss of X from Si(NMe2)3X as a radical, in the gas", "Loss of X from SiX4 as a radical, in the gas", "Loss of NMe2 from Si(NMe2)3Z as a radical, in the gas", "Loss of NMe2 from Si(NMe2)Z3 as a radical, in the gas", "Loss of NMe2 from Si(NMe2)ₙMe₄₋ₙ as a radical, in the gas", "Loss of NMe2 from Si(NMe2)ₙ(OH)₄₋ₙ as a radical, in the gas", "Loss of NMe2 from Si(NMe2)ₙF₄₋ₙ as a radical, in the gas", "Loss of NMe2 from Si(NMe2)ₙ(OMe)₄₋ₙ as a radical, in the gas", "Loss of NMe2 from Si(NMe2)ₙ(NH2)₄₋ₙ as a radical, in the gas", "Loss of NMe2 from Si(NMe2)ₙ(OiPr)₄₋ₙ as a radical, in the gas", "Loss of NMe2 from Si(NMe2)ₙCl₄₋ₙ as a radical, in the gas", "Loss of NMe2 from Si(NMe2)ₙH₄₋ₙ as a radical, in the gas", "Loss of NMe2 from Si(NMe2)ₙ as a radical, in the gas"], "method": {"program": "The DFT code, in Gaussian basis sets, with all electrons and scalar relativity (X2C).", "structures": "Shapes, conformers and spins were searched with the learned potential OrbMol-v2. The lowest few of each spin were then relaxed in PBE0-D3(BJ), which also gave the harmonic vibrations. That used x2c-TZVPPall on C and H, and the energies' basis on other atoms.", "energies": "Single points on those structures, each with a search for lower electronic states, in x2c-TZVPPall (quadruple zeta from K on) with added diffuse functions, and with no counterpoise correction. Open shells are unrestricted, and so is a singlet where that lowers it. Each species has the spin that is lowest in ωB97M-V, which is the main method. ωB97M(2) is a double hybrid.", "CCSD(T)": "On restricted Hartree–Fock orbitals, in x2c-TZVPPall, plus MP2's change on going to x2c-QZVPPall with added diffuse functions. Hf to Hg instead have cc-pwCVTZ-PP and cc-pwCVQZ-PP, with core potentials. The valence is correlated, with any shells just under it, and the rest is frozen. It isn't extrapolated to a complete basis.", "thermal_terms": "An ideal gas at 1 bar, of rigid rotors with PBE0-D3(BJ)'s unscaled harmonic vibrations. The entropy of modes under about 100 cm⁻¹ is damped by Grimme's formula. Only one conformer counts, so entropies and free energies of floppy molecules are rough. All the methods share these terms, and the spin–orbit shift.", "charges_and_bond_orders": "Intrinsic charges and spin populations come from the DFT code's own form of intrinsic atomic orbitals, and bond orders are Wiberg–Mayer indices in similar orbitals.", "spin_orbit_coupling": "Only degenerate radicals' first-order lowering is counted, from their PBE0 orbitals, or for a free atom from the DFT code's built-in PBE atom."}, "check_against_measurements": "This reaction counts as unchecked, as the check had too few cases like it. On 36 measured main-group bond enthalpies (nearly all to H, halogens or alkyls, and none of them to Ga or In), ωB97M-V is off by a mean of 10 kJ/mol (3.1%), and passes the marks that were set beforehand.", "check_of_the_search": "Of 139 random reactions that were searched again, with 2.5 times the effort and other random starts, 0 of 263 species and 2 of 32 saddles came out over 4 kJ/mol lower. The largest fall in a barrier was 41 kJ/mol (13%). The reaction enthalpies moved by a mean of 0.1 kJ/mol (0.04%). That leaves out 1 whose repeat hadn't ended.", "products_less_reactants": {"enthalpy_at_298_K_kJ_per_mol": {"ωB97M-V": 422.7, "PBE0-D3(BJ)": 390.5, "r²SCAN-D4": 373.0, "ωB97M(2)": 420.9, "CCSD(T)": 417.8}, "agreement": "The 5 values agree on its sign. They span 50 kJ/mol, or 12% of ωB97M-V's.", "its_parts_kJ_per_mol": {"ωB97M-V electronic energy": 437.5, "spin–orbit shift": 0.0, "PBE0-D3(BJ) zero-point energy": -19.5, "heating to 298 K": 4.7}, "PBE0-D3(BJ)_entropy_at_298_K_J_per_mol_K": 228, "ωB97M-V_Gibbs_energy_at_1_bar_kJ_per_mol": {"298 K": 355, "500 K": 309, "700 K": 265}, "D3(BJ)_dispersion's_part_of_PBE0's_value_kJ_per_mol": 26.1}, "the_broken_bond_in_PBE0-D3(BJ)": {"ligand": "NMe2", "distances_Å": {"Si–N": 1.72}, "bond_order": 0.81, "relaxed_force_constant_N_per_m": 415, "ligand's_intrinsic_charge_e": -0.37, "ligand's_Bader_charge_e": -0.79, "electronic_energy_to_part_the_unrelaxed_fragments_kJ_per_mol": 413, "their_relaxation_afterwards_kJ_per_mol": {"the rest": -7, "the ligand": -1}}, "ceilings_on_the_rate": {"method": "A rough ceiling, as no path was searched: the equilibrium constant, times the rate at which the two products would rejoin if every collision of hard spheres 5 Å across did so, and at most kT/h. A barrier to rejoining, a change of spin or the need to line up makes the real rate lower, perhaps by powers of ten. It's the forward rate alone, in the high-pressure limit, so a small molecule at a reactor's pressure can be far slower, and a surface far faster. The rates aren't checked against measurements, and an error of 10 kJ/mol changes one 8-fold at 300 °C. The methods share their entropies, whose error can be tenfold too, and isn't in the spread.", "200 °C": {"log10_of_the_rate_per_s": {"ωB97M-V": -25.0, "PBE0-D3(BJ)": -21.4, "r²SCAN-D4": -19.5, "ωB97M(2)": -24.8, "CCSD(T)": -24.5}, "spread_across_methods_in_powers_of_ten": 5.5, "in_ωB97M-V": {"set_by": "the products' parting", "ΔH_kJ_per_mol": 422, "log10_of_the_prefactor_of_exp(−ΔH/RT)_per_s": 21.6}}, "300 °C": {"log10_of_the_rate_per_s": {"ωB97M-V": -16.9, "PBE0-D3(BJ)": -14.0, "r²SCAN-D4": -12.4, "ωB97M(2)": -16.8, "CCSD(T)": -16.5}, "spread_across_methods_in_powers_of_ten": 4.5, "in_ωB97M-V": {"set_by": "the products' parting", "ΔH_kJ_per_mol": 421, "log10_of_the_prefactor_of_exp(−ΔH/RT)_per_s": 21.4}}, "400 °C": {"log10_of_the_rate_per_s": {"ωB97M-V": -11.3, "PBE0-D3(BJ)": -8.8, "r²SCAN-D4": -7.4, "ωB97M(2)": -11.1, "CCSD(T)": -10.9}, "spread_across_methods_in_powers_of_ten": 3.9, "in_ωB97M-V": {"set_by": "the products' parting", "ΔH_kJ_per_mol": 420, "log10_of_the_prefactor_of_exp(−ΔH/RT)_per_s": 21.3}}}, "species": [{"species": "Si(NMe2)4", "name": "tetrakis(dimethylamino)silane", "formula": "C8H24N4Si", "spin": "singlet", "starts_relaxed": {"by the learned potential": 32, "by DFT, until clearly higher": 1}, "in_PBE0-D3(BJ)": {"bonds_to_the_centre": [{"ligand": "NMe2", "count": 4, "distances_Å": {"Si–N": 1.72}, "bond_order": 0.81, "relaxed_force_constant_N_per_m": 415, "ligand's_intrinsic_charge_e": -0.37}], "angles_degrees": {"N–Si–N": [104, 105, 112]}, "centre's_charge_e": {"intrinsic": 1.48, "Bader": 3.15}, "dipole_moment_D": 0.0, "highest_filled_level_eV": -5.83, "orbital_gap_eV": 5.56, "zero_point_energy_kJ_per_mol": 872.4, "entropy_at_298_K_J_per_mol_K": 561, "strongest_harmonic_infrared_bands_[cm⁻¹,km/mol]": [[1024, 586], [1240, 153], [1332, 280], [2972, 843], [3007, 400]], "atoms_Å": "Si 0.000 0.000 0.000; C -1.850 -1.029 1.787; N -0.995 0.062 1.402; C -1.257 1.271 2.139; H -1.769 -1.229 2.863; H -1.569 -1.940 1.259; H -2.910 -0.827 1.572; H -2.298 1.609 2.023; H -0.603 2.073 1.799; H -1.086 1.124 3.214; C -0.376 0.290 -2.747; N -0.830 0.545 -1.405; C -1.888 1.519 -1.343; H -1.187 -0.112 -3.369; H -0.014 1.203 -3.243; H 0.438 -0.435 -2.742; H -2.737 1.213 -1.968; H -2.251 1.626 -0.321; H -1.566 2.510 -1.694; C 2.005 0.993 1.662; N 1.346 1.000 0.383; C 2.079 1.722 -0.624; H 2.123 2.012 2.054; H 3.012 0.552 1.607; H 1.426 0.418 2.385; H 1.511 1.766 -1.553; H 3.053 1.261 -0.844; H 2.273 2.753 -0.303; C -0.372 -2.553 -1.054; N 0.478 -1.608 -0.380; C 1.659 -2.211 0.180; H -0.700 -3.365 -0.388; H 0.150 -3.024 -1.899; H -1.261 -2.056 -1.443; H 2.308 -1.451 0.614; H 1.422 -2.944 0.965; H 2.233 -2.738 -0.593"}}, {"species": "Si(NMe2)3", "name": "tris(dimethylamido)silicon", "formula": "C6H18N3Si", "spin": "doublet", "⟨S²⟩_in_ωB97M-V": 0.752, "starts_relaxed": {"by the learned potential": 32, "by DFT, until clearly higher": 1}, "in_PBE0-D3(BJ)": {"bonds_to_the_centre": [{"ligand": "NMe2", "count": 3, "distances_Å": {"Si–N": 1.728}, "bond_order": 0.89, "relaxed_force_constant_N_per_m": 370, "ligand's_intrinsic_charge_e": -0.33}], "angles_degrees": {"N–Si–N": [108, 110]}, "centre's_charge_e": {"intrinsic": 1.02, "Bader": 2.32}, "centre's_intrinsic_spin_population": 0.68, "dipole_moment_D": 0.96, "highest_filled_level_eV": -4.45, "orbital_gap_eV": 3.3, "zero_point_energy_kJ_per_mol": 650.1, "entropy_at_298_K_J_per_mol_K": 510, "strongest_harmonic_infrared_bands_[cm⁻¹,km/mol]": [[1016, 439], [1243, 182], [1325, 171], [2982, 630], [3016, 274]], "atoms_Å": "Si 0.000 0.000 0.000; C -2.294 -1.256 -1.024; N -1.234 -1.208 -0.052; C -1.082 -2.426 0.703; H -3.261 -1.434 -0.537; H -2.355 -0.309 -1.560; H -2.146 -2.060 -1.758; H -0.238 -2.343 1.391; H -0.901 -3.293 0.054; H -1.980 -2.638 1.297; C 0.064 0.941 -2.590; N -0.280 1.191 -1.214; C -0.769 2.521 -0.964; H -0.813 1.019 -3.247; H 0.477 -0.064 -2.700; H 0.816 1.653 -2.955; H -0.973 2.652 0.098; H -1.700 2.715 -1.516; H -0.042 3.284 -1.272; C 1.098 1.516 2.009; N -0.021 0.727 1.562; C -1.047 0.552 2.556; H 1.855 1.578 1.225; H 1.572 1.080 2.899; H 0.791 2.539 2.265; H -0.662 0.051 3.454; H -1.862 -0.047 2.151; H -1.459 1.520 2.874"}}, {"species": "NMe2", "name": "dimethylaminyl radical", "formula": "C2H6N", "smiles": "C[N]C", "spin": "doublet", "⟨S²⟩_in_ωB97M-V": 0.754}], "run_times": ["search over shapes, conformers and spins, with the learned potential OrbMol-v2, 3 runs (9 to 37 atoms): 11 to 186 s each on 4 vCPUs (AMD EPYC).", "PBE0-D3(BJ) relaxations and vibrations, in the DFT code, 2 runs (28 to 37 atoms): 95 to 152 s each on 16 vCPUs (AMD EPYC).", "single points in four functionals, with PBE0's charges and bond orders, in the DFT code, 2 runs (28 to 37 atoms): 55 to 106 s each on 16 vCPUs (AMD EPYC).", "PBE0-D3(BJ) relaxations and vibrations, in the DFT code (9 atoms): 16 s on 4 vCPUs (AMD EPYC).", "single points in four functionals, with PBE0's charges and bond orders, in the DFT code (9 atoms): 31 s on 4 vCPUs (AMD EPYC).", "CCSD(T) in a triple-zeta basis, and MP2 in a quadruple-zeta one, in the DFT code, 2 runs (28 to 37 atoms): 59 to 60 s each on one H200.", "CCSD(T) in a triple-zeta basis, and MP2 in a quadruple-zeta one, in the DFT code (9 atoms): 28 s on 8 vCPUs (AMD EPYC).", "PBE0-D3(BJ) single points of the two unrelaxed fragments, in the DFT code (28 atoms): 7 s on 8 vCPUs (AMD EPYC)."]}